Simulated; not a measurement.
{"material": "In₀.₁₈₇₅Al₀.₈₁₂₅N/Al₀.₀₆₂₅Ga₀.₉₃₇₅N on ZnO(0001)", "family": "junctions of wurtzite nitrides and oxides", "design": {"substrate": "ZnO", "face": "0001", "first": "In0.1875Al0.8125N", "second": "Al0.0625Ga0.9375N"}, "junction": "In₀.₁₈₇₅Al₀.₈₁₂₅N/Al₀.₀₆₂₅Ga₀.₉₃₇₅N on ZnO(0001)", "substrate": "ZnO", "face": "0001", "method": "VASP 6.6.1, with our DFT code for larger cells. Each layer is strained to the substrate's lattice and relaxed in r²SCAN+rVV10. Its band edges are HSE06's, plus the shift that spin–orbit coupling gives the valence edge in r²SCAN. A superlattice of the two, relaxed in r²SCAN, lines them up. An alloy's conduction edge is the centre of its lowest unfolded valley. For the first layer, our DFT code then relaxed the small cell and several random ones of 256 atoms in r²SCAN+rVV10, under the same strain, and calculated their levels in HSE06. The random cells' mean edges take the place of the small cell's. They are lined up with that cell by the mean potential at their atoms. The two programs' energies are matched at the small cell's highest filled and lowest empty levels, and our DFT code's unfolded weights are scaled to match VASP's in the small cell. The superlattice, the spin–orbit shift and the structures that are shown are the small cell's.", "check_against_measurements": {"summary": "Against ten measured wurtzite junctions, all with GaN or ZnO as one side, changes in the barrier for holes were worse than predicting none. That comes from ScAlN on GaN, which missed a second-hand value (Jin et al., 2020, as quoted by Lonergan et al., 2026) by 0.79 eV. Our DFT code gives the same barrier within 0.01, and the cause is unchecked. Scandium was left out of these rules after that was seen. The other nine missed by 0.07 on average, where their measured barriers average only 0.11 and none is over 0.25, so they miss the bar too. Of four barriers for electrons, two came out at about half the measured value, and one at over twice it. Larger barriers are unchecked, and the gaps weren't scored.", "properties": {"barrier for electrons": {"bar": "missed, with only four measured junctions against the six needed, which were 0.18 eV off on barriers that average 0.33", "least_change_taken_as_resolved": "0.35 eV"}, "barrier for holes": {"bar": "missed, with an error in a change of 0.25 eV, or 0.09 without one junction with scandium, where predicting no change has 0.17 and the bar is half of that", "least_change_taken_as_resolved": "0.35 eV"}}, "failed": {"barrier for holes, counting one junction with scandium, which was then left out of the family": "an error in a change of 0.25 eV, against a bar of 0.09 and 0.17 for predicting no change"}}, "limits": "The atoms are at rest and the interfaces abrupt. Each layer is taken as coherent and uniform, whether or not it could be grown so. This method's gaps are mostly too small, by up to about 0.3 eV in cubic III–V compounds, 0.5 in cubic II–VI ones and 0.9 in ZnO, so it can close a narrow gap that is really open. On this polar face the layers' polarisation gives them fields. The barriers are the steps at the interfaces, without those. In the first layer, the small cell lines indium up in a chain, which tends to lift and split its top valence levels. That is why the edges are from larger cells. The splitting and the structures that are shown, the superlattice's too, have the chain, and aren't the random alloy's. The random cells' standard errors are only from the scatter between them, and their edges aren't known to have converged with their size. In the first layer, the highest level of some random cells is a tail state with little of Γ's weight, and their band itself lies lower. The alloy of the second layer has only its small cell. An alloy's small cell can split its top valence bands without any strain, which lifts its valence edge. The small cell also mixes the valleys, so the conduction edge can lie 0.3 eV or more above the cell's lowest level, and is then uncertain by about 0.1. The line-up is the mean over two cuts of the alloy's cell, of which the first is shown. The check against measurements was made without the larger cells, so it doesn't test that step.", "definition": "A barrier is the step in energy that a carrier meets in passing from the first layer into the second, as the mean of the superlattice's two interfaces. For electrons it is the second layer's conduction edge less the first's, and for holes the first layer's valence edge less the second's.", "barriers_eV": {"HSE06": {"electrons": -0.296, "holes": -0.325}, "HSE06 with spin–orbit coupling": {"electrons": -0.296, "holes": -0.328}}, "alignment_as_calculated": "of type I, with both carriers in the second layer, though its smaller barrier is near enough to zero for the method's error to change the type", "fields_along_0001_in_the_superlattices_layers_MV_per_cm": [2.7, -2.0], "first_layer": {"material": "In0.1875Al0.8125N", "cell": "one special quasirandom structure of 32 atoms, and 6 random cells of 256 for its edges", "unstrained_a_by_Vegards_law_A": 3.184, "mean_strain_in_plane_percent": 1.38, "strain_along_growth_axis_percent": -0.49, "mean_tensile_stress_in_plane_GPa": 6.1, "mean_bond_lengths_A": {"Al–N": 1.921, "In–N": 2.114}, "band_gap_eV": {"HSE06": 3.762, "HSE06 with spin–orbit coupling": 3.766}, "standard_errors_of_the_random_cells_mean_eV": {"valence_edge": 0.016, "conduction_edge": 0.004, "gap": 0.017}, "small_cells_HSE06_valleys_above_its_own_conduction_edge_eV": {"Γ": [0.0], "U": [1.77, 1.82, 1.77], "K": [2.34], "M": [2.49, 2.54, 2.49]}, "small_cells_r2SCAN_splitting_of_top_two_valence_bands_by_strain_and_its_low_symmetry_eV": 0.206, "small_cells_own_highest_level_above_the_valence_edge_eV": 0.129, "structure_before_relaxing": {"cell_A": [[6.456, 0.0, 0.0], [-3.228, 5.591, 0.0], [0.0, 0.0, 10.136]], "symbols": ["In", "N", "Al", "N", "Al", "N", "Al", "N", "Al", "N", "Al", "N", "Al", "N", "Al", "N", "In", "N", "Al", "N", "Al", "N", "Al", "N", "Al", "N", "In", "N", "Al", "N", "Al", "N"], "positions_A": [[0.0, 1.864, 1.267], [0.0, 1.864, 3.168], [1.614, 0.932, 3.801], [1.614, 0.932, 0.634], [0.0, 1.864, 6.335], [0.0, 1.864, 8.236], [1.614, 0.932, 8.869], [1.614, 0.932, 5.702], [-1.614, 4.659, 1.267], [-1.614, 4.659, 3.168], [0.0, 3.727, 3.801], [0.0, 3.727, 0.634], [-1.614, 4.659, 6.335], [-1.614, 4.659, 8.236], [0.0, 3.727, 8.869], [0.0, 3.727, 5.702], [3.228, 1.864, 1.267], [3.228, 1.864, 3.168], [4.842, 0.932, 3.801], [4.842, 0.932, 0.634], [3.228, 1.864, 6.335], [3.228, 1.864, 8.236], [4.842, 0.932, 8.869], [4.842, 0.932, 5.702], [1.614, 4.659, 1.267], [1.614, 4.659, 3.168], [3.228, 3.727, 3.801], [3.228, 3.727, 0.634], [1.614, 4.659, 6.335], [1.614, 4.659, 8.236], [3.228, 3.727, 8.869], [3.228, 3.727, 5.702]]}, "structure_after_relaxing": {"cell_A": [[6.456, 0.0, 0.0], [-3.228, 5.591, 0.0], [0.0, 0.0, 10.17]], "symbols": ["In", "N", "Al", "N", "Al", "N", "Al", "N", "Al", "N", "Al", "N", "Al", "N", "Al", "N", "In", "N", "Al", "N", "Al", "N", "Al", "N", "Al", "N", "In", "N", "Al", "N", "Al", "N"], "positions_A": [[-0.0, 1.863, 1.269], [-0.0, 1.862, 3.434], [1.628, 0.906, 3.894], [1.597, 0.786, 0.475], [-0.0, 1.869, 6.324], [-0.0, 1.878, 8.243], [1.606, 0.914, 8.788], [1.616, 0.909, 5.807], [-1.593, 4.68, 1.185], [-1.481, 4.748, 3.12], [0.0, 3.769, 3.828], [0.0, 3.86, 0.563], [-1.601, 4.652, 6.39], [-1.603, 4.647, 8.266], [0.0, 3.741, 8.834], [-0.0, 3.747, 5.752], [3.228, 1.843, 1.214], [3.228, 1.714, 3.359], [4.828, 0.906, 3.894], [4.859, 0.786, 0.475], [3.228, 1.849, 6.386], [3.228, 1.864, 8.291], [4.85, 0.914, 8.788], [4.84, 0.909, 5.807], [1.593, 4.68, 1.185], [1.481, 4.748, 3.12], [3.228, 3.767, 3.817], [3.228, 3.876, 0.599], [1.601, 4.652, 6.39], [1.603, 4.647, 8.266], [3.228, 3.75, 8.828], [3.228, 3.728, 5.954]]}}, "second_layer": {"material": "Al0.0625Ga0.9375N", "cell": "one special quasirandom structure of 32 atoms", "unstrained_a_by_Vegards_law_A": 3.177, "mean_strain_in_plane_percent": 1.61, "strain_along_growth_axis_percent": -0.73, "mean_tensile_stress_in_plane_GPa": 7.0, "mean_bond_lengths_A": {"Al–N": 1.912, "Ga–N": 1.963}, "band_gap_eV": {"HSE06": 3.141, "HSE06 with spin–orbit coupling": 3.141}, "HSE06_valleys_above_conduction_edge_eV": {"Γ": [0.0], "U": [2.23, 2.23, 2.23], "M": [2.93, 2.93, 2.93], "K": [3.29]}, "r2SCAN_splitting_of_top_two_valence_bands_by_strain_and_the_cells_low_symmetry_eV": 0.094, "structure_before_relaxing": {"cell_A": [[6.456, 0.0, 0.0], [-3.228, 5.591, 0.0], [0.0, 0.0, 10.238]], "symbols": ["Al", "N", "Ga", "N", "Ga", "N", "Ga", "N", "Ga", "N", "Ga", "N", "Ga", "N", "Ga", "N", "Ga", "N", "Ga", "N", "Ga", "N", "Ga", "N", "Ga", "N", "Ga", "N", "Ga", "N", "Ga", "N"], "positions_A": [[0.0, 1.864, 1.28], [0.0, 1.864, 3.199], [1.614, 0.932, 3.839], [1.614, 0.932, 0.64], [0.0, 1.864, 6.399], [0.0, 1.864, 8.318], [1.614, 0.932, 8.958], [1.614, 0.932, 5.759], [-1.614, 4.659, 1.28], [-1.614, 4.659, 3.199], [0.0, 3.727, 3.839], [0.0, 3.727, 0.64], [-1.614, 4.659, 6.399], [-1.614, 4.659, 8.318], [0.0, 3.727, 8.958], [0.0, 3.727, 5.759], [3.228, 1.864, 1.28], [3.228, 1.864, 3.199], [4.842, 0.932, 3.839], [4.842, 0.932, 0.64], [3.228, 1.864, 6.399], [3.228, 1.864, 8.318], [4.842, 0.932, 8.958], [4.842, 0.932, 5.759], [1.614, 4.659, 1.28], [1.614, 4.659, 3.199], [3.228, 3.727, 3.839], [3.228, 3.727, 0.64], [1.614, 4.659, 6.399], [1.614, 4.659, 8.318], [3.228, 3.727, 8.958], [3.228, 3.727, 5.759]]}, "structure_after_relaxing": {"cell_A": [[6.456, 0.0, 0.0], [-3.228, 5.591, 0.0], [0.0, 0.0, 10.261]], "symbols": ["Al", "N", "Ga", "N", "Ga", "N", "Ga", "N", "Ga", "N", "Ga", "N", "Ga", "N", "Ga", "N", "Ga", "N", "Ga", "N", "Ga", "N", "Ga", "N", "Ga", "N", "Ga", "N", "Ga", "N", "Ga", "N"], "positions_A": [[0.0, 1.864, 1.266], [0.0, 1.864, 3.167], [1.608, 0.935, 3.824], [1.578, 0.953, 0.674], [0.0, 1.864, 6.4], [0.0, 1.864, 8.352], [1.612, 0.933, 8.974], [1.612, 0.933, 5.781], [-1.613, 4.66, 1.267], [-1.614, 4.659, 3.221], [-0.0, 3.721, 3.824], [0.0, 3.686, 0.674], [-1.612, 4.66, 6.398], [-1.611, 4.661, 8.357], [-0.0, 3.725, 8.974], [-0.0, 3.725, 5.781], [3.228, 1.863, 1.267], [3.228, 1.864, 3.221], [4.848, 0.935, 3.824], [4.878, 0.953, 0.674], [3.228, 1.862, 6.398], [3.228, 1.86, 8.357], [4.844, 0.933, 8.974], [4.844, 0.933, 5.781], [1.613, 4.66, 1.267], [1.614, 4.659, 3.221], [3.228, 3.727, 3.833], [3.228, 3.727, 0.655], [1.612, 4.66, 6.398], [1.611, 4.661, 8.357], [3.228, 3.727, 8.964], [3.228, 3.727, 5.79]]}}, "superlattice_before_relaxing": {"cell_A": [[6.456, 0.0, 0.0], [-3.228, 5.591, 0.0], [0.0, 0.0, 30.646]], "symbols": ["In", "N", "Al", "N", "Al", "N", "Al", "N", "Al", "N", "Al", "N", "Al", "N", "Al", "N", "In", "N", "Al", "N", "Al", "N", "Al", "N", "Al", "N", "In", "N", "Al", "N", "Al", "N", "In", "N", "Al", "N", "Al", "N", "Al", "N", "In", "N", "Al", "N", "Al", "N", "In", "N", "Al", "N", "Ga", "N", "Ga", "N", "Ga", "N", "Ga", "N", "Ga", "N", "Ga", "N", "Ga", "N", "Ga", "N", "Ga", "N", "Ga", "N", "Ga", "N", "Ga", "N", "Ga", "N", "Ga", "N", "Ga", "N", "Al", "N", "Ga", "N", "Ga", "N", "Ga", "N", "Ga", "N", "Ga", "N", "Ga", "N", "Ga", "N"], "positions_A": [[-0.0, 1.863, 1.269], [-0.0, 1.862, 3.434], [1.628, 0.906, 3.894], [1.597, 0.786, 0.475], [-0.0, 1.869, 6.324], [-0.0, 1.878, 8.243], [1.606, 0.914, 8.788], [1.616, 0.909, 5.807], [-1.593, 4.68, 1.185], [-1.481, 4.748, 3.12], [-0.0, 3.769, 3.828], [0.0, 3.86, 0.563], [-1.601, 4.652, 6.39], [-1.603, 4.647, 8.266], [-0.0, 3.741, 8.834], [-0.0, 3.747, 5.752], [3.228, 1.843, 1.214], [3.228, 1.714, 3.359], [4.828, 0.906, 3.894], [4.859, 0.786, 0.475], [3.228, 1.849, 6.386], [3.228, 1.864, 8.291], [4.85, 0.914, 8.788], [4.84, 0.909, 5.807], [1.593, 4.68, 1.185], [1.481, 4.748, 3.12], [3.228, 3.767, 3.817], [3.228, 3.876, 0.599], [1.601, 4.652, 6.39], [1.603, 4.647, 8.266], [3.228, 3.75, 8.828], [3.228, 3.728, 5.954], [-0.0, 1.863, 11.439], [-0.0, 1.862, 13.604], [1.628, 0.906, 14.064], [1.597, 0.786, 10.645], [-1.593, 4.68, 11.355], [-1.481, 4.748, 13.29], [-0.0, 3.769, 13.998], [0.0, 3.86, 10.733], [3.228, 1.843, 11.384], [3.228, 1.714, 13.529], [4.828, 0.906, 14.064], [4.859, 0.786, 10.645], [1.593, 4.68, 11.355], [1.481, 4.748, 13.29], [3.228, 3.767, 13.987], [3.228, 3.876, 10.768], [0.0, 1.864, 16.521], [0.0, 1.864, 18.422], [1.608, 0.935, 19.079], [1.578, 0.953, 15.929], [0.0, 1.864, 21.655], [0.0, 1.864, 23.606], [1.612, 0.933, 24.229], [1.612, 0.933, 21.036], [-1.613, 4.66, 16.522], [-1.614, 4.659, 18.476], [-0.0, 3.721, 19.079], [0.0, 3.686, 15.929], [-1.612, 4.66, 21.653], [-1.611, 4.661, 23.612], [0.0, 3.725, 24.229], [0.0, 3.725, 21.036], [3.228, 1.863, 16.522], [3.228, 1.864, 18.476], [4.848, 0.935, 19.079], [4.878, 0.953, 15.929], [3.228, 1.862, 21.653], [3.228, 1.86, 23.612], [4.844, 0.933, 24.229], [4.844, 0.933, 21.036], [1.613, 4.66, 16.522], [1.614, 4.659, 18.476], [3.228, 3.727, 19.088], [3.228, 3.727, 15.909], [1.612, 4.66, 21.653], [1.611, 4.661, 23.612], [3.228, 3.727, 24.219], [3.228, 3.727, 21.045], [0.0, 1.864, 26.782], [0.0, 1.864, 28.683], [1.608, 0.935, 29.34], [1.578, 0.953, 26.19], [-1.613, 4.66, 26.783], [-1.614, 4.659, 28.737], [-0.0, 3.721, 29.34], [0.0, 3.686, 26.19], [3.228, 1.863, 26.783], [3.228, 1.864, 28.737], [4.848, 0.935, 29.34], [4.878, 0.953, 26.19], [1.613, 4.66, 26.783], [1.614, 4.659, 28.737], [3.228, 3.727, 29.349], [3.228, 3.727, 26.17]]}, "superlattice_after_relaxing": {"cell_A": [[6.456, 0.0, 0.0], [-3.228, 5.591, 0.0], [0.0, 0.0, 30.646]], "symbols": ["In", "N", "Al", "N", "Al", "N", "Al", "N", "Al", "N", "Al", "N", "Al", "N", "Al", "N", "In", "N", "Al", "N", "Al", "N", "Al", "N", "Al", "N", "In", "N", "Al", "N", "Al", "N", "In", "N", "Al", "N", "Al", "N", "Al", "N", "In", "N", "Al", "N", "Al", "N", "In", "N", "Al", "N", "Ga", "N", "Ga", "N", "Ga", "N", "Ga", "N", "Ga", "N", "Ga", "N", "Ga", "N", "Ga", "N", "Ga", "N", "Ga", "N", "Ga", "N", "Ga", "N", "Ga", "N", "Ga", "N", "Ga", "N", "Al", "N", "Ga", "N", "Ga", "N", "Ga", "N", "Ga", "N", "Ga", "N", "Ga", "N", "Ga", "N"], "positions_A": [[0.0, 1.866, 1.305], [-0.0, 1.866, 3.463], [1.628, 0.912, 3.924], [1.597, 0.784, 0.525], [-0.0, 1.873, 6.34], [-0.0, 1.882, 8.245], [1.607, 0.915, 8.787], [1.616, 0.912, 5.823], [-1.59, 4.683, 1.236], [-1.478, 4.754, 3.155], [-0.0, 3.772, 3.86], [-0.0, 3.867, 0.616], [-1.602, 4.654, 6.402], [-1.603, 4.649, 8.266], [-0.0, 3.745, 8.834], [-0.0, 3.75, 5.769], [3.228, 1.841, 1.253], [3.228, 1.718, 3.389], [4.828, 0.912, 3.924], [4.859, 0.784, 0.525], [3.228, 1.853, 6.399], [3.228, 1.867, 8.291], [4.849, 0.915, 8.787], [4.84, 0.912, 5.823], [1.59, 4.683, 1.236], [1.478, 4.754, 3.155], [3.228, 3.772, 3.839], [3.228, 3.882, 0.678], [1.602, 4.654, 6.402], [1.603, 4.649, 8.266], [3.228, 3.754, 8.829], [3.228, 3.731, 5.965], [0.0, 1.865, 11.416], [0.0, 1.863, 13.564], [1.624, 0.907, 14.027], [1.598, 0.785, 10.633], [-1.593, 4.68, 11.344], [-1.48, 4.745, 13.268], [-0.0, 3.763, 13.972], [-0.0, 3.864, 10.72], [3.228, 1.844, 11.367], [3.228, 1.713, 13.501], [4.832, 0.907, 14.028], [4.858, 0.785, 10.633], [1.592, 4.68, 11.344], [1.48, 4.745, 13.268], [3.228, 3.766, 13.964], [3.228, 3.878, 10.755], [0.0, 1.861, 16.491], [0.0, 1.864, 18.408], [1.604, 0.935, 19.087], [1.579, 0.926, 15.924], [-0.0, 1.858, 21.654], [-0.0, 1.86, 23.603], [1.613, 0.933, 24.212], [1.609, 0.932, 21.041], [-1.595, 4.659, 16.575], [-1.603, 4.657, 18.517], [0.0, 3.709, 19.098], [0.0, 3.701, 15.889], [-1.614, 4.658, 21.643], [-1.612, 4.662, 23.601], [0.0, 3.724, 24.201], [-0.0, 3.717, 21.05], [3.228, 1.833, 16.546], [3.228, 1.847, 18.499], [4.852, 0.935, 19.087], [4.877, 0.926, 15.924], [3.228, 1.858, 21.643], [3.228, 1.857, 23.601], [4.843, 0.933, 24.212], [4.847, 0.932, 21.041], [1.595, 4.659, 16.575], [1.603, 4.657, 18.517], [3.228, 3.718, 19.085], [3.228, 3.726, 16.083], [1.614, 4.658, 21.643], [1.612, 4.662, 23.601], [3.228, 3.725, 24.19], [3.228, 3.723, 21.046], [0.0, 1.871, 26.749], [0.0, 1.882, 28.649], [1.602, 0.92, 29.257], [1.58, 0.954, 26.175], [-1.614, 4.653, 26.736], [-1.617, 4.649, 28.679], [0.0, 3.744, 29.3], [0.0, 3.686, 26.157], [3.228, 1.872, 26.758], [3.228, 1.884, 28.723], [4.854, 0.92, 29.257], [4.876, 0.954, 26.175], [1.614, 4.653, 26.736], [1.617, 4.649, 28.679], [3.228, 3.759, 29.334], [3.228, 3.726, 26.136]]}, "run_times": ["r²SCAN+rVV10 relaxation of the 32-atom cell in our DFT code (32 atoms): 16 s on 16 vCPUs (Intel Xeon).", "HSE06 levels of the 32-atom cell in our DFT code (32 atoms): 43 s on 16 vCPUs (Intel Xeon).", "r²SCAN+rVV10 relaxation of a random cell of 256 atoms in our DFT code, 6 runs (256 atoms): 147 to 444 s each on 32 vCPUs (AMD EPYC, Intel Xeon).", "HSE06 levels of a random cell of 256 atoms in our DFT code, 6 runs (256 atoms): 80 to 287 s each on 32 vCPUs (AMD EPYC, Intel Xeon)."]}